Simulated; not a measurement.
{"formula": "Ti4NbC4", "space_group": "I4/m", "property": "electric field gradients and quadrupole couplings", "method": {"name": "r²SCAN", "program": "dft", "known_error": "In our tests on 74 crystals, 83 quadrupole couplings of various elements lay typically 10% from the measured ones, and within 25% four times in five, though small ones can be far off."}, "notes": ["The gradients are for atoms at rest. Vzz is the tensor's principal value of largest size. A coupling is the size of eQVzz/h, for the isotope's tabulated quadrupole moment Q (Stone, IAEA, INDC(NDS)-0833, 2021)."], "caution": "Some of these results are doubtful; see the notes after them.", "values": {"sites": {"Ti": {"Vzz_1e21_V_per_m2": 2.5, "asymmetry": 0.42, "isotope": "49Ti", "quadrupole_coupling_size_MHz": 15.0, "highest_NQR_line_MHz": 3.15}, "Nb": {"Vzz_1e21_V_per_m2": 23.8, "asymmetry": 0.0, "Vzz_axis": "along c", "isotope": "93Nb", "quadrupole_coupling_size_MHz": 184, "highest_NQR_line_MHz": 30.7}, "C": {"Vzz_1e21_V_per_m2": -0.56, "asymmetry": 0.15}}}, "structure": {"cell": {"a": 6.932, "c": 4.303}, "sites": [["Ti", "8h", 0.1848, 0.3889, 0], ["Nb", "2a", 0, 0, 0], ["C", "8h", 0.099, 0.7005, 0]], "relaxed_in": "r²SCAN", "starting_structure": "a calculated one from the Alexandria database"}, "ground_state": {"method": "r²SCAN", "program": "dft", "energy_above_hull_meV_per_atom": 41, "magnetic_order": "none"}, "notes_on_the_results": {"notes": ["By Löwdin's projections, Nb's d orbitals hold 4.03 electrons, and dxy + dx²−y² − (dxz + dyz)/2 − dz² is 0.00, with z along the axis of Vzz. These counts move charge from anions to cations, so they compare only between sites with like neighbours, and to about 0.03 electron. A positive imbalance makes Vzz more positive, but uneven p orbitals, which aren't counted, often outweigh it.", "At Ti and C, a coarser mesh of k-points may change the gradient by up to a quarter, or by 0.04 × 10²¹ V/m² where it is small."]}, "run_times": {"this_property": ["r²SCAN single point with electric field gradients, 2 runs (9 atoms): 9 s (2,048 k-points) and 15 s (4,000 k-points) on 16 vCPUs (AMD EPYC).", "r²SCAN single point (9 atoms, 864 k-points): 19 s on 4 vCPUs (AMD EPYC).", "Together these used 7.7 vCPU-minutes."]}}